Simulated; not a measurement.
{"formula": "SrVF4", "space_group": "C2/c", "property": "Bader charges", "method": {"name": "r²SCAN+U (U = 1 eV on V), with Bader's analysis of the density", "program": "our DFT code", "known_error": "In our tests on over 100 crystals, our DFT code's and VASP's mean charges of an element differed by 0.01 e in the median, and by about 0.3 e at most, in perchlorates, where our DFT code's match a calculation with all the electrons."}, "notes": ["A Bader charge is not an oxidation state: in a salt it's usually smaller, and in an alloy it also counts how the atoms share the space.", "Our own script averages the atoms' charges, and gives any maximum of the density on a bond between two like atoms of a non-metal or metalloid to those atoms.", "The remaining notes are on the crystal's structure and ground state.", "In our tests on five chlorides and bromides, the gap in r²SCAN with a U was up to 1.5 eV too narrow. We have tested no fluoride, whose gap may be several eV too narrow.", "r²SCAN+U can choose the wrong magnetic order, or give one to a crystal that really has none."], "values": {"mean_charges_e": {"Sr": 1.73, "V": 1.62, "F": -0.84}, "mean_basin_volumes_Å3": {"Sr": 16.4, "V": 11.0, "F": 14.9}}, "structure": {"cell": {"a": 7.258, "b": 11.291, "c": 5.36, "beta": 127.47}, "sites": [["Sr", "4e", 0, 0.1393, 0.25], ["V", "4e", 0, 0.5783, 0.25], ["F", "8f", 0.1463, 0.2948, 0.6485], ["F", "8f", 0.234, 0.4651, 0.235]], "relaxed_in": "r²SCAN+U (U = 1 eV on V)", "starting_structure": "a calculated one from the Alexandria database"}, "ground_state": {"method": "r²SCAN+U", "program": "our DFT code", "energy_above_hull_meV_per_atom": 60, "magnetic_order": "antiferromagnetic"}, "run_times": {"this_property": ["Our DFT code, r²SCAN+U single point with Bader charges (12 atoms, 224 k-points, spin-polarised): 32 s on 16 vCPUs (AMD EPYC)."]}}